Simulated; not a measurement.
{"step": "NiCp(NO)* → Ni(NO)* + (Cp)*", "covered_by": "H*, 8 in the cell, or 7.6 a nm²", "abbreviations": {"Cp": "cyclopentadienyl, C5H5"}, "face": "δ-Ni₂Si(100)", "about": "Part of a network of reactions for the thermal atomic layer deposition of Ni2Si on itself. The slab was cut from the crystal at rev-vdW-DF2's lattice (a = 5.016, b = 3.715, c = 7.040 Å), and is 6.9 Å thick, with its lowest 44% of atoms held and Ni outermost. In rev-vdW-DF2 it had the lowest surface energy, by only 1 to 3%, of 57 endings of 9 low-index faces that aren't polar, each in its smallest cell, at chemical potentials midway between those of the film's equilibria with its two neighbouring solids. In rev-vdW-DF2's tests of this slab with Cl, CO and an adatom, a finer k-mesh than the energies' moved an energy of adsorption by up to 0.007 eV (0.5%), a wider cell (where the site was the same) by 0.009 eV (0.7%), and more held layers by 0.07 eV (5.0%), where the percentages are of those energies' mean size. The film is taken to be this form of the crystal, though it may grow in another, or be amorphous.", "method": "Plane-wave PAW DFT in our DFT code. rev-vdW-DF2 made the structures and vibrations, from starts that learned potentials proposed, and r²SCAN+rVV10, optB88-vdW and RPBE are single points on those structures. optB88-vdW is close kin to rev-vdW-DF2, so their agreement shows little. RPBE has no dispersion, so it binds large fragments too weakly, to the slab and to each other. A star marks what is adsorbed. Energies are electronic, with no zero-point energy unless they say so. PET-MAD ran with D3 dispersion. The slab is Ni48Si24, with its lowest 32 atoms held, in a cell of 1.05 nm² by 25 Å, with a dipole correction. Its k-mesh is 2×2 shifted for structures and 3×3 for energies, which are extrapolated from a Gaussian smearing of 0.2 eV. Each energy had a search for lower electronic states. rev-vdW-DF2's also tested for a magnet, and the other methods have spin only where it found one. In a bond or a structure the slab's atoms are marked (s) and the layer's (l), and z is from the slab's highest atom under the layer alone. Atoms count as bonded within 1.22 times the sum of their covalent radii plus 0.1 Å, and hollows of different stacking aren't told apart. Wavenumbers are with the slab held still, so by the reduced mass the stretch of a bond to one of its atoms is too low, by up to about half where that atom is much the lighter. The layer is held still too, so the stretch of a heavy atom's bond to one of its light atoms can be several times too low. The layer's copies are spectators, and whatever the equation names is added to them. Every structure has that same count, which stay whole on the slab but are arranged anew, and its energy is taken against the layer alone, as its own search arranged it, which needn't be the lowest way. What is added can squeeze the spectators into the rest of a small cell, which can cost more than on a wide face at this coverage. Only a metal atom that is added, bare or in a complex, may bond to spectators, and not if one of its ligands is their like. Any other bond to one counts as another species, and so as another step. Whether such a layer would form, or last at a process's temperature, isn't tested here. Each reactant and product is at its lowest found, in a cell of its own with the whole layer. But NiCp(NO)* was sought by landing the free molecule, so a lower form may lie behind a barrier. A path may pass through such a form, and the values still count from the given one.", "the_layer_alone_in_rev-vdW-DF2": {"copies_by_their_bonds": {"H to 2 Ni": 4, "H to 1 Ni and 1 Si": 4}}, "search": "The learned potential PET-MAD began 32 scans, tried tops in 64 further arrangements of the spectators, and refined the lowest. A further search put DFT's top on the clean face among the spectators. DFT tried only the lowest few paths, and a lower one may exist. Moves between sites, of the spectators too, are taken to be faster than the step.", "known_errors": ["Against 15 barriers of small molecules on Ru, Rh, Ir and NiAl, derived from measurements (three are those of functionals that match molecular beams, one of them RPBE), the mean absolute error was 0.41 eV (46% of the mean size) in rev-vdW-DF2, 0.50 (55%) in r²SCAN+rVV10, 0.35 (39%) in optB88-vdW and 0.16 (18%) in RPBE. On average rev-vdW-DF2 put the 7 from the gas 0.56 eV (77%) too low, the 5 splittings on the surface 0.29 eV (31%) too low and the 3 recombinations 0.28 eV (22%) too high. In rev-vdW-DF2, 29 differences between them of over 0.2 eV (0.87 on average) were 58% off, and 86% had the right sign. So rev-vdW-DF2 missed our pass mark (0.2 eV and 25%, with differences under 50% off and 85% right in sign). RPBE met it. Trends between faces are barely tested. No measured case had a halogen, a precursor or a large ligand, or was on Mo or a silicide.", "In all 26 whole reactions that were checked against tabulated enthalpies (of metal halides, carbonyls and RuO₄), all four methods put the way from the gaseous precursor to the film too far uphill, by a mean 1.6 to 1.9 eV a molecule (47% to 57% of the mean size). Their spread doesn't show this error, and how it's shared among the steps is unknown.", "That check is of clean faces. Among spectators only two values were checked, water's binding among O on Ru and CO's barrier to burning among O on Rh (with 0.44 of a layer, against the measured 0.5), and the mean absolute error was 0.18 eV (20% of the mean size) in rev-vdW-DF2, 0.33 (37%) in r²SCAN+rVV10, 0.18 (21%) in optB88-vdW and 0.27 (30%) in RPBE. These are too few for a pass.", "A lower arrangement may exist. A fragment that is no step's reactant has seldom had such a start.", "Of 161 random states and tops on covered faces, a search twice as long from another seed found one lower by over 0.1 eV for 29 (18%), by 1.12 eV at most, and only a higher one for 25. It found one for 1 of the 2 that had none.", "In 14 random cases with no spin in the narrower cells, VASP's r²SCAN+rVV10 gave the saddles' heights over their two ends within 0.008 eV of this program's on average (1.0% of their mean size), and 0.04 eV at worst."], "outcome": "The top is a saddle that was converged on DFT's forces, with a negative curvature along its mode. DFT relaxations from its two sides gave the structures before and after it. Those could stop at 0.05 eV/Å, so either may be a shelf and no true minimum.", "top_above_the_reactants_eV": {"covered": {"rev-vdW-DF2": 1.53, "r²SCAN+rVV10": 1.49, "optB88-vdW": 1.58, "RPBE": 1.89, "range": "0.40 eV, 25% of their mean size (0.09 eV without RPBE)"}, "clean": {"rev-vdW-DF2": 1.08, "r²SCAN+rVV10": 1.2, "optB88-vdW": 1.05, "RPBE": 1.0}}, "top_above_the_free_molecule_eV": {"covered": {"rev-vdW-DF2": -0.82, "r²SCAN+rVV10": -1.2, "optB88-vdW": -0.82, "RPBE": 1.07, "range": "2.27 eV, 232% of their mean size (0.38 eV without RPBE)", "signs": "differ, but only by RPBE's"}, "clean": {"rev-vdW-DF2": -1.85, "r²SCAN+rVV10": -2.07, "optB88-vdW": -1.82, "RPBE": -0.34}}, "rise_of_the_top_from_the_clean_face_eV": {"rev-vdW-DF2": 1.03, "r²SCAN+rVV10": 0.88, "optB88-vdW": 0.99, "RPBE": 1.41, "range": "0.53 eV, 49% of their mean size (0.15 eV without RPBE)", "signs": "agree"}, "entrance": "PET-MAD pressed the molecule through the layer onto the slab and lifted it off in several ways, and DFT relaxed only the highest point of the lowest one or two, with the height of its centre held and springs that keep its bonds from stretching far, which can raise it. A point whose layer then moved by over 0.8 Å is passed over, so the easiest way in may be lower. It lay 2.5 Å from the slab, and at -0.73 eV against the free molecule in rev-vdW-DF2. So no clear barrier over the gas was seen, but the potential may hide one further in. In rev-vdW-DF2 it takes 0.5 eV/Å to hold it there, so it's on a steep slope, and the top lies elsewhere. The layer moved by up to 0.3 Å in that relaxation, so a point further in may lie higher.", "rates": {"about": "By transition-state theory, at kT/h over the highest in free energy of the top and the two sides, with no tunnelling, diffusion or count of equivalent paths. Where two fragments meet, a constant is per site, and is to be multiplied by both coverages. The adsorbate's atoms vibrate harmonically on a rigid slab, with imaginary modes and those under 50 cm⁻¹ raised to that, which understates the entropy of what is loosely bound. They leave out the layer's own vibrations and the entropy of its arrangements. The products apart have no energy here, so no rise to them is counted.", "°C": [200, 300, 400], "forward": {"rev-vdW-DF2_zero_point_change_to_the_top_eV": -0.07, "rev-vdW-DF2_prefactor_over_the_top_at_300_°C_per_s": "3.7e+12", "log10_rate_constant_per_s": {"rev-vdW-DF2": [-3.0, -0.3, 1.7], "r²SCAN+rVV10": [-2.6, 0.1, 2.0], "optB88-vdW": [-3.6, -0.7, 1.3], "RPBE": [-6.8, -3.4, -1.0], "range": [4.2, 3.5, 3.0], "range_without_RPBE": [1.0, 0.8, 0.7]}}, "from_the_gas": {"about": "Of an ideal gas that is trapped at every collision, and then either leaves or takes this step, on 15 sites a nm². It assumes a free way to where the path begins, which may be a ready hole in the layer, so the real chance may be orders of magnitude lower.", "collisions_per_site_and_s_at_10_Pa": [6500.0, 5900.0, 5500.0], "log10_chance_per_collision_if_the_way_in_is_free": {"rev-vdW-DF2": [0.0, 0.0, 0.0], "r²SCAN+rVV10": [0.0, 0.0, 0.0], "optB88-vdW": [0.0, 0.0, 0.0], "RPBE": [-16.1, -14.1, -12.6], "range": [16.1, 14.1, 12.6], "range_without_RPBE": [0.0, 0.0, 0.0]}}}, "in_rev-vdW-DF2": {"apart": {"NiCp(NO)*": "Ni to 3 Ni and 1 Si; C to 1 Ni (×2); N to 1 Ni; Ni to a spectator's H"}, "along_the_path": {"before": {"eV_against_the_top_on_the_structures_mesh": -0.53, "parting_Ni1–C10_Å": 2.02, "bonded": "Ni to 3 Ni and 2 Si; C to 1 Ni (×2); N to 1 Ni and 1 Si; O to 1 Ni"}, "top": {"eV_against_the_top_on_the_structures_mesh": 0.0, "parting_Ni1–C10_Å": 2.61, "bonded": "Ni to 3 Ni and 2 Si; C to 1 Ni (×3); N to 1 Ni and 1 Si; O to 1 Ni"}, "after": {"eV_against_the_top_on_the_structures_mesh": -0.08, "parting_Ni1–C10_Å": 3.48, "bonded": "Ni to 4 Ni and 2 Si; C to 1 Ni (×3); N to 1 Si; O to 1 Ni"}}, "at_the_top": {"bonds_to_the_slab_Å": {"Ni1–Si(s)": [2.19, 2.55], "Ni1–Ni(s)": [2.55, 2.59, 2.59], "C4–Ni(s)": [2.26], "C6–Ni(s)": [2.16], "C8–Ni(s)": [2.1], "N12–Si(s)": [1.83], "N12–Ni(s)": [2.3], "O13–Ni(s)": [1.95]}, "own_bonds_Å": {"C2–C4": 1.44, "C4–C6": 1.47, "C6–C8": 1.42, "C2–C10": 1.4, "C8–C10": 1.46, "Ni1–N12": 1.84, "N12–O13": 1.3}, "bader_charge_e": -1.23, "bader_charges_e": {"Ni1": 0.18, "C2": -0.03, "C4": -0.14, "C6": -0.11, "C8": -0.12, "C10": -0.1, "N12": -0.69, "O13": -0.51}, "work_function_eV": {"the_layer_alone": 5.42, "with_it": 4.86}, "wavenumbers_cm-1": "59i 86 101 113 127 155 160 209 227 228 282 343 395 534 570 583 605 685 763 789 794 846 849 947 976 1022 1035 1069 1134 1220 1277 1329 1368 1401 3005 3022 3093 3116 3131", "to_the_nearest_spectators_Å": ["H3–H(l) 2.32", "H5–H(l) 2.43", "O13–H(l) 2.62"], "structure_Å": "Ni1 0.00 0.00 0.62; C2 2.84 -1.60 2.25; H3 2.62 -2.66 2.37; C4 4.15 -1.04 2.05; H5 5.05 -1.50 2.49; C6 3.97 0.41 2.01; H7 4.79 1.12 2.14; C8 2.60 0.70 2.15; H9 2.16 1.67 2.40; C10 1.90 -0.57 2.30; H11 0.86 -0.68 2.63; N12 -0.53 1.72 1.02; O13 -0.14 2.67 1.81; Ni(s) -0.81 -0.35 -1.78; Ni(s) 0.96 1.45 -1.30; Si(s) 1.55 -0.79 -0.73; Si(s) -1.35 1.78 -0.61; Ni(s) -0.12 -2.39 -0.38; Ni(s) 5.42 -1.47 0.24; Ni(s) 3.06 0.91 0.11; Ni(s) 0.33 3.69 0.21; H(l) 3.42 -4.01 0.65; H(l) 6.73 -0.70 0.93; H(l) -1.32 4.45 0.31"}}, "doubts": ["Some of these results are doubtful; see the notes after them."], "notes_on_the_results": {"doubts": ["NiCp(NO)* on the clean face has a ring that lies on the slab, and holds its Ni by only one carbon, so it's well on the way to splitting."]}, "run_times": ["a search for a fragment's layers with the learned potential PET-MAD (97 atoms): 1,831 s on 16 vCPUs (AMD EPYC).", "anneals by molecular dynamics, and relaxations with a learned potential, and not DFT (80 atoms): 147 s on one shared H100.", "relaxations with a learned potential, and not DFT (80 atoms): 1 s on one shared H100.", "rev-vdW-DF2 relaxation of a slab in our DFT code, 5 runs (80 atoms): 53 to 112 s each on 16 vCPUs (AMD EPYC).", "rev-vdW-DF2 single point on a slab in our DFT code, with a search for lower electronic states, 4 runs (80 to 93 atoms): 33 to 888 s each on 16 vCPUs (AMD EPYC, Intel Xeon).", "a search for a fragment's poses with the learned potential PET-MAD (85 atoms): 647 s on 16 vCPUs (AMD EPYC).", "a search for a step's saddles with the learned potential PET-MAD, 3 runs (85 to 93 atoms): 869 to 3,386 s each on 16 vCPUs (AMD EPYC, Intel Xeon).", "a search for a fragment's poses among spectators with the learned potential PET-MAD (93 atoms): 1,185 s on 16 vCPUs (Intel Xeon).", "rev-vdW-DF2 search for a saddle and its ends in our DFT code, with the learned potential PET-MAD choosing the steps (93 atoms): 5,439 s on 16 vCPUs (Intel Xeon).", "r²SCAN+rVV10 single point on a slab in our DFT code, with a search for lower electronic states, 2 runs (80 to 93 atoms): 155 to 248 s each on 16 vCPUs (AMD EPYC).", "optB88-vdW single point on a slab in our DFT code, with a search for lower electronic states, 2 runs (80 to 93 atoms): 47 to 95 s each on 16 vCPUs (AMD EPYC).", "RPBE single point on a slab in our DFT code, with a search for lower electronic states, 2 runs (80 to 93 atoms): 37 to 51 s each on 16 vCPUs (AMD EPYC).", "rev-vdW-DF2 force constants of an adsorbate by finite differences in our DFT code, 3 runs (93 atoms): 1,088 to 1,378 s each on 16 vCPUs (Intel Xeon)."]}